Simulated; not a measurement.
{"formula": "BaPd3Si", "space_group": "Imma", "property": "optical response and colour of a metal", "method": {"name": "r²SCAN", "program": "dft", "known_error": "In our tests on 21 metals, its reflectance near 633 nm missed the measured one by 4 percentage points in the median, but by 19 to 28 in copper, TiN and AuAl₂, and in an earlier test by 38 in VN."}, "notes": ["The spectrum is that of independent particles, without local fields or spin–orbit coupling. The free electrons' damping isn't calculated, but taken as 0.1 eV. The transitions between bands are smeared by 0.1 eV, and their lifetimes, which would smooth peaks and dips, are left out.", "A reflectance is a flat surface's at normal incidence, and the colour is that of its mirror reflection in daylight. They and ε are means over polarisations. The film is free-standing and has that mean ε, and the sunlight is AM1.5G. The sphere is far smaller than the wavelength, and a value for a range is a mean over photon energy.", "The lowest plasmon is taken as the first energy at which ε₁ rises through zero with an ε₂ under 2, or under 5 if that zero is sharp. The strongest peak of energy loss can lie far higher. Over 8 eV ε₁ often grazes zero, so the plasmon can be many eV wide, and another zero could have counted. Its energy hasn't been tested against measurement."], "values": {"unscreened_plasma_energy_of_free_electrons_eV": 3.43, "least_unscreened_plasma_energy_over_polarisations_eV": 3.2, "polarisation_of_plasmon_and_onset": "along b", "lowest_plasmon_eV": 11.0, "interband_onset_eV": null, "reflectance_percent": {"450 nm": 53, "550 nm": 52, "633 nm": 50, "650 nm": 50}, "permittivity_at_633_nm": {"ε1": 3.6, "ε2": 18}, "interband_ε2": {"0.5 eV": 28, "0.75 eV": 20, "1 eV": 17, "1.25 eV": 14, "1.5 eV": 15, "2 eV": 18, "3 eV": 9.7, "5 eV": 4.7}, "colour_CIELAB": {"L*": 77, "a*": -1, "b*": -1, "C*": 2}, "sunlight_absorbed_by_an_opaque_piece_percent": 49, "daylight_through_a_10_nm_film_percent": 25, "width_of_hyperbolic_range_eV": 0.0, "absorption_of_a_small_sphere_in_water_um2_per_um3": {"400 to 700 nm": 18, "700 to 1350 nm": 7.1}, "mean_interband_ε2_from_800_to_2500_nm": 18}, "structure": {"cell": {"a": 5.848, "b": 9.407, "c": 7.617}, "sites": [["Ba", "4e", 0, 0.25, 0.4371], ["Pd", "4e", 0, 0.25, 0.9081], ["Pd", "8g", 0.25, 0.5405, 0.25], ["Si", "4a", 0, 0, 0]], "relaxed_in": "r²SCAN", "starting_structure": "a calculated one from the Alexandria database"}, "ground_state": {"method": "r²SCAN", "program": "dft", "energy_above_hull_meV_per_atom": 13, "magnetic_order": "none"}, "notes_on_the_results": {"notes": ["The free electrons' plasma energy is 3.43 eV (3.4 along a, 3.7 along b and 3.2 along c). The plasmon is given for light polarised along b, where the crystal conducts best. That polarisation's ε₁ first rises through zero at 1.09 eV, but with an ε₂ of 12 that is too damped to count as a plasmon. The lowest zero that is sharp, or has little loss, is the plasmon at 11.00 eV.", "Up to 8 eV, the mean ε₂ of the transitions between bands has a local peak of 18 at 2.0 eV. For light polarised along b, the ε₂ of the transitions between bands is already over 1 at 0.3 eV, the lowest energy that is looked at, so no onset is given. A clear window, in which it stays under 1 just above the plasmon, is looked for only where the plasmon lies under 5 eV.", "At 633 nm, by axis, ε is 4.4 + 16i along a, 6.9 + 20i along b and −0.47 + 18i along c. Depending on the polarisation, it reflects 47% along a, 49% along b and 53% along c, a contrast of 6 points.", "The absorption of a small sphere of it in water has no strong, clear peak between 0.5 and 5 eV, but rises to 77 μm² per μm³ by 5 eV. The sphere's plasmon needs ε₁ near −3.5 and a small ε₂.", "From 3.92 eV to 4.75 eV, ε₁ is negative for one polarisation and positive for another, and that is the widest of several such stretches. But to count as hyperbolic it has to be larger in size than ε₂ in both, and no such range is 0.05 eV wide. Within that stretch it comes nearest at 4.02 eV, where ε is −0.47 + 6.0i along a, −0.34 + 5.7i along b and 0.49 + 6.3i along c.", "The remaining notes are on the crystal's structure and ground state.", "The crystal lies 13 meV per atom above another structure of this formula, one built by analogy with a form of BaPd₃P, in space group I4_1md."]}, "run_times": {"this_property": ["r²SCAN single point with independent-particle optics (10 atoms, 320 k-points, 80-point k-mesh for the optics, 169 bands, k·p interpolation between the k-points): 1.9 min on 4 vCPUs (AMD EPYC)."]}}